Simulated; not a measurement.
{"formula": "BiCr(PO4)2", "space_group": "P-3m1", "property": "orbital make-up of the electronic states", "method": {"name": "r²SCAN+U (U = 1 eV on Cr), with Löwdin's projections of the states", "program": "our DFT code", "known_error": "In our tests on eleven compounds of Cr to Ni, VASP's U, which acts on other orbitals than our DFT code's, gave the d states 1 to 9 points more of the valence edge, in one made the lowest empty state another band's, and moved the d states' centre up by up to 0.4 eV and the anion's p down by up to 0.6 in the five where those were compared, while another choice of orbitals often changes a share by 10 to 60% of itself."}, "notes": ["Our DFT code projects the states on free atoms' orbitals, made orthogonal by Löwdin's method, and our own script averages over energy, so counts and shares are approximate.", "A shell's centre is the mean energy of the middle 80% of its filled states, over all its element's atoms, and its marks are the means around their 10% and 90% points. Its count includes its share of the bonds, so a formally empty shell has one too.", "What a shell has below the lowest energy that is counted, as in the 2s bands of N, O and F, is left out, so its count can be short.", "Energies are from the valence-band top, and states are counted down to −12 eV, or −17 for Bi 6s. A shell may have gaps between its marks, so its centre is a mean and needn't be a level. Weight in a distant band can pull a mark far out, and the centre too.", "The U lowers the filled states of the shell that it acts on and raises the empty ones, so these figures depend on its size.", "The shares of the highest filled and the lowest empty state are means over any states that are degenerate with them. Those within 0.3 eV can differ, since a flatter band nearby can outweigh that state.", "The rest of the states lies in shells that aren't named, such as most elements' outer s, or in no orbital, as between the atoms. Most metals' empty p shells aren't projected on, so their neighbours' counts and shares take in part of that weight.", "These states are calculated without spin–orbit coupling, which would split Bi 6p.", "The remaining notes are on the crystal's structure and ground state.", "In our tests on oxides, the gap in r²SCAN with a U missed measured ones by 0.5 eV on average, and was about as often too wide as too narrow.", "With spin–orbit coupling a gap in r²SCAN+U is usually too narrow, so it needn't be nearer the real one than the gap without.", "r²SCAN+U can choose the wrong magnetic order, or give one to a crystal that really has none."], "values": {"filled_shells": {"Bi 6s": {"electrons_per_atom": 1.9, "centre_eV": -8.79, "lower_mark_eV": -10.5, "upper_mark_eV": -2.1}, "Bi 6p": {"electrons_per_atom": 1.1, "centre_eV": -4.2, "lower_mark_eV": -7.1, "upper_mark_eV": -2.0}, "Cr 3d": {"electrons_per_atom": 4.0, "centre_eV": -2.33, "lower_mark_eV": -6.6, "upper_mark_eV": -0.2}, "P 3p": {"electrons_per_atom": 1.0, "centre_eV": -5.51, "lower_mark_eV": -7.0, "upper_mark_eV": -2.5}, "O 2p": {"electrons_per_atom": 5.0, "centre_eV": -3.26, "lower_mark_eV": -7.1, "upper_mark_eV": -0.8}}, "shares_within_0.3_eV_of_the_valence_band_top_percent": {"O 2p": 49, "Cr 3d": 46, "Bi 6p": 1, "the rest": 3}, "shares_within_0.3_eV_of_the_conduction_band_bottom_percent": {"Cr 3d": 62, "O 2p": 14, "Bi 6p": 9, "P 3p": 1, "the rest": 14}, "shares_of_the_highest_filled_state_percent": {"O 2p": 49, "Cr 3d": 47, "Bi 6p": 1, "the rest": 2}, "shares_of_the_lowest_empty_state_percent": {"Cr 3d": 58, "Bi 6p": 14, "O 2p": 10, "the rest": 17}}, "structure": {"cell": {"a": 5.089, "c": 6.587}, "sites": [["Bi", "1a", 0, 0, 0], ["Cr", "1b", 0, 0, 0.5], ["P", "2d", "1/3", "2/3", 0.2313], ["O", "2d", "1/3", "2/3", 0.0004], ["O", "6i", 0.1679, 0.8321, 0.3053]], "relaxed_in": "r²SCAN+U (U = 1 eV on Cr)", "starting_structure": "a calculated one from the Alexandria database"}, "ground_state": {"method": "r²SCAN+U", "program": "our DFT code", "energy_above_hull_meV_per_atom": 67, "magnetic_order": "antiferromagnetic"}, "run_times": {"this_property": ["Our DFT code, r²SCAN+U single point with density of states (24 atoms, 6×6×6 k-mesh, 13×13×13 k-mesh for the density of states, spin-polarised): 2.4 min on 16 vCPUs (AMD EPYC)."]}}